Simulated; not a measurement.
{"fragment": "Rh(Me-amd)", "formula": "RhC4H9N2", "abbreviations": {"Me-amd": "N,N'-dimethylacetamidinate, C4H9N2"}, "face": "MnP-type RhSi(011)", "about": "Part of a network of reactions for the thermal atomic layer deposition of RhSi on itself. The slab was cut from the crystal at rev-vdW-DF2's lattice (a = 5.570, b = 3.107, c = 6.393 Å), and is 7.0 Å thick, with its lowest 50% of atoms held and Si outermost. In rev-vdW-DF2 it had the lowest surface energy of 38 endings of 9 low-index faces that aren't polar, each in its smallest cell, at chemical potentials midway between those of the film's equilibria with its two neighbouring solids. In rev-vdW-DF2's tests of this slab with Cl, CO and an adatom, a finer k-mesh than the energies' moved an energy of adsorption by up to 0.02 eV (1.2%), and more held layers by 0.05 eV (3.8%), where the percentages are of those energies' mean size. The film is taken to be this form of the crystal, though it may grow in another, or be amorphous.", "method": "Plane-wave PAW DFT. rev-vdW-DF2 made the structures and vibrations, from starts that learned potentials proposed, and r²SCAN+rVV10, optB88-vdW and RPBE are single points on those structures. optB88-vdW is close kin to rev-vdW-DF2, so their agreement shows little, and RPBE has no dispersion, so it binds large fragments too weakly. A star marks what is adsorbed. Each fragment is alone in its cell on a clean face, where a film that grows is crowded and rough. Energies are electronic, with no zero-point energy unless they say so. The slab is Rh48Si48, with its lowest 48 atoms held, in a cell of 1.58 nm² by 25 Å, with a dipole correction. Its k-mesh is 2×2 shifted for structures and 2×2 shifted for energies, which are extrapolated from a Gaussian smearing of 0.2 eV. Each energy had a search for lower electronic states. rev-vdW-DF2's also tested for a magnet, and the other methods have spin only where it found one. Free molecules and solids were relaxed in rev-vdW-DF2 too, in cells and meshes of their own, and each method has one cutoff for them and the slab. Atoms count as bonded within 1.22 times the sum of their covalent radii plus 0.1 Å, and hollows of different stacking aren't told apart. Wavenumbers are with the slab held still, so by the reduced mass the stretch of a bond to one of its atoms is too low, by up to about half where that atom is much the lighter.", "search": "The learned potential PET-MAD relaxed 112 starts, which were made by docking it at random sites. It then tried 96 changes to the lowest. Another learned potential relaxed 144 more starts. DFT relaxed 3 of the proposed structures.", "known_errors": ["Against 9 binding energies of H, O and small molecules on Ru, Rh and Ir, derived from measurements, the mean absolute error was 0.33 eV (29% of the mean size) in rev-vdW-DF2, 0.49 (43%) in r²SCAN+rVV10, 0.33 (29%) in optB88-vdW and 0.29 (25%) in RPBE. In rev-vdW-DF2, all of them were too strong. RPBE's error is mostly that of NH₃ and two alkanes, which it binds too weakly or not at all. In rev-vdW-DF2, 7 differences between them of over 0.2 eV (0.61 on average) were 25% off, and 100% had the right sign. So rev-vdW-DF2 missed our pass mark (0.2 eV and 25%, with differences under 50% off and 85% right in sign). Trends between faces are barely tested. No measured case had a halogen, a precursor or a large ligand, or was on Mo or a compound.", "In all 26 whole reactions that were checked against tabulated enthalpies (of metal halides, carbonyls and RuO₄), all four methods put the way from the gaseous precursor to the film too far uphill, by a mean 1.6 to 1.9 eV a molecule (47% to 57% of the mean size). Their spread doesn't show this error, and how it's shared among the steps is unknown.", "A random 75 early fragments were searched again, about three times as hard and from another seed. In rev-vdW-DF2 that found a state over 0.1 eV lower (3% of a mean formation energy) in 6 of them, by at most 0.8 eV. The larger ones among them had had about 50 to 65 starts on PET-MAD, where later ones have 112."], "formation_energy_eV": {"reaction": "Rh(solid) + 4 CH4(g) + 2 NH3(g) → Rh(Me-amd)* + 6.5 H2(g)", "rev-vdW-DF2": 3.01, "r²SCAN+rVV10": 3.45, "optB88-vdW": 2.82, "RPBE": 4.8, "range": "1.98 eV, 56% of their mean size (0.63 eV without RPBE)", "signs": "agree"}, "in_rev-vdW-DF2": {"bonded": "Rh to 4 Rh and 2 Si; N to 1 Si", "bonds_to_the_slab_Å": {"Rh1–Si(s)": [2.28, 2.36], "Rh1–Rh(s)": [2.67, 2.72, 2.81, 2.97], "N12–Si(s)": [1.82]}, "own_bonds_Å": {"Rh1–N6": 2.1, "C2–N6": 1.47, "N6–C7": 1.33, "C7–C8": 1.51, "C7–N12": 1.36, "N12–C13": 1.47}, "bader_charge_e": -0.95, "bader_charges_e": {"Rh1": -0.34, "C2": 0.31, "N6": -1.07, "C7": 1.0, "C8": 0.02, "N12": -1.39, "C13": 0.31}, "work_function_eV": {"clean": 4.84, "with_it": 3.95}, "d_band_centre_of_the_bonded_atoms_when_clean_eV": -2.06, "largest_move_of_a_slab_atom_Å": 0.29, "poses_and_their_eV_above_it_on_the_structures_mesh": [["Rh to 4 Rh and 2 Si; N to 1 Si", 0.0], ["Rh to 4 Rh and 2 Si; N to 1 Si", 0.18]], "structure_Å": "Rh1 0.00 0.00 0.86; C2 1.43 1.66 2.89; H3 0.98 2.36 2.17; H4 2.41 2.07 3.19; H5 0.77 1.62 3.78; N6 1.54 0.35 2.24; C7 2.42 -0.52 2.74; C8 3.03 -0.29 4.10; H9 4.04 0.12 3.99; H10 2.43 0.40 4.71; H11 3.12 -1.23 4.65; N12 2.85 -1.61 2.05; C13 3.64 -2.65 2.72; H14 3.84 -3.44 1.99; H15 4.61 -2.27 3.08; H16 3.08 -3.10 3.56; Si(s) 0.01 0.08 -1.50; Rh(s) 0.17 2.45 -0.81; Rh(s) 0.67 -2.17 -0.80; Rh(s) -1.94 -1.13 -0.57; Rh(s) 2.26 0.48 -0.57; Si(s) -1.80 1.28 0.28; Si(s) 2.85 -1.70 0.23"}, "run_times": ["a search for a fragment's poses with the learned potential PET-MAD (112 atoms): 1,190 s on 16 vCPUs (AMD EPYC).", "relaxations with a learned potential, and not DFT (112 atoms): 33 s on one shared H100.", "rev-vdW-DF2 relaxation of a slab, 4 runs (96 to 112 atoms): 34 to 1,065 s each on 16 vCPUs (AMD EPYC, Intel Xeon).", "rev-vdW-DF2 single point on a slab, with a search for lower electronic states, 3 runs (96 to 112 atoms): 30 to 1,198 s each on 16 vCPUs (AMD EPYC, Intel Xeon).", "r²SCAN+rVV10 single point on a slab, with a search for lower electronic states, 2 runs (96 to 112 atoms): 138 to 230 s each on 16 vCPUs (AMD EPYC, Intel Xeon).", "optB88-vdW single point on a slab, with a search for lower electronic states, 2 runs (96 to 112 atoms): 26 to 38 s each on 16 vCPUs (AMD EPYC).", "RPBE single point on a slab, with a search for lower electronic states, 2 runs (96 to 112 atoms): 19 to 30 s each on 16 vCPUs (AMD EPYC).", "rev-vdW-DF2 force constants of an adsorbate by finite differences in the DFT code, 3 runs (112 atoms): 771 to 825 s each on 16 vCPUs (AMD EPYC)."]}